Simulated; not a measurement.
{"formula": "C15H13Cl3EuN3O", "space_group": "P-1", "property": "orbital make-up of the electronic states", "method": {"name": "r²SCAN+rVV10, with Löwdin's projections of the states", "program": "our DFT code", "known_error": "In our tests on 61 crystals, our DFT code and VASP agreed within 0.05 eV on a centre and 1 point on a share nine times in ten, but another choice of orbitals often changes a share by 10 to 60% of itself, and typically moves a centre by 0.1 eV, or by 0.3 for an early metal's d and 0.7 for a metal's p."}, "notes": ["Our DFT code projects the states on free atoms' orbitals, made orthogonal by Löwdin's method, and our own script averages over energy, so counts and shares are approximate.", "A shell's centre is the mean energy of the middle 80% of its filled states, over all its element's atoms, and its marks are the means around their 10% and 90% points. Its count includes its share of the bonds, so a formally empty shell has one too.", "What a shell has below the lowest energy that is counted, as in the 2s bands of N, O and F, is left out, so its count can be short.", "Energies are from the valence-band top, and states are counted down to −12 eV. A shell may have gaps between its marks, so its centre is a mean and needn't be a level. Weight in a distant band can pull a mark far out, and the centre too.", "The shares of the highest filled and the lowest empty state are means over any states that are degenerate with them. Those within 0.3 eV can differ, since a flatter band nearby can outweigh that state.", "The rest of the states lies in shells that aren't named, such as most elements' outer s, or in no orbital, as between the atoms. Most metals' empty p shells aren't projected on, so their neighbours' counts and shares take in part of that weight.", "The d shell of Eu is wide enough to take in part of the neighbours' states, so its weight in the filled states can be too high.", "These states are calculated without spin–orbit coupling, which would split Eu 4f.", "The remaining notes are on the crystal's structure and ground state.", "r²SCAN puts Eu's filled 4f levels too high, which narrows the gap of a compound of divalent Eu or closes it, and its volume can be 5% too small. It also binds trivalent Eu too weakly, by about 0.6 eV for each Eu atom beyond its usual error, in our test against measurement.", "Beside the open 4f shell of trivalent Ce, Eu or Yb, the gap in r²SCAN+rVV10 usually opens at the 4f levels, and was 4 to 8 times too narrow in our tests on five oxides.", "r²SCAN+rVV10 can choose the wrong magnetic order, or give one to a crystal that really has none."], "caution": "The crystal's structure or ground state is in some doubt; see the notes after the results.", "values": {"filled_shells": {"N 2p": {"electrons_per_atom": 3.6, "centre_eV": -4.02, "lower_mark_eV": -9.4, "upper_mark_eV": -1.2}, "H 1s": {"electrons_per_atom": 0.6, "centre_eV": -5.86, "lower_mark_eV": -9.8, "upper_mark_eV": -3.0}, "Eu 5d": {"electrons_per_atom": 1.3, "centre_eV": -2.18, "lower_mark_eV": -5.2, "upper_mark_eV": -1.0}, "Eu 4f": {"electrons_per_atom": 6.2, "centre_eV": -1.27, "lower_mark_eV": -1.9, "upper_mark_eV": -0.6}, "C 2p": {"electrons_per_atom": 2.8, "centre_eV": -4.9, "lower_mark_eV": -9.8, "upper_mark_eV": -1.2}, "O 2p": {"electrons_per_atom": 5.0, "centre_eV": -4.44, "lower_mark_eV": -7.6, "upper_mark_eV": -1.6}, "Cl 3p": {"electrons_per_atom": 5.5, "centre_eV": -1.2, "lower_mark_eV": -2.3, "upper_mark_eV": -0.6}}, "shares_within_0.3_eV_of_the_valence_band_top_percent": {"C 2p": 90, "Cl 3p": 5, "N 2p": 4, "Eu 4f": 1, "the rest": 1}, "shares_within_0.3_eV_of_the_conduction_band_bottom_percent": {"Eu 4f": 81, "Cl 3p": 12, "N 2p": 3, "C 2p": 1, "O 2p": 1, "Eu 5d": 1, "the rest": 2}, "shares_of_the_highest_filled_state_percent": {"C 2p": 91, "N 2p": 3, "Eu 4f": 3, "Cl 3p": 2, "the rest": 1}, "shares_of_the_lowest_empty_state_percent": {"Eu 4f": 86, "Cl 3p": 7, "N 2p": 2, "C 2p": 1, "O 2p": 1, "Eu 5d": 1, "the rest": 2}, "other_spins_edge_below_the_valence_band_top_eV": 0.0, "other_spins_edge_above_the_conduction_band_bottom_eV": 2.77, "top_and_bottom_have_opposite_spins": true}, "structure": {"cell": {"a": 9.683, "b": 9.816, "c": 10.015, "alpha": 94.79, "beta": 109.42, "gamma": 113.21}, "sites": [["N", "2i", 0.1298, 0.3565, 0.2153], ["N", "2i", 0.2043, 0.7528, 0.8854], ["N", "2i", 0.332, 0.8055, 0.6822], ["H", "2i", 0.0414, 0.9196, 0.394], ["H", "2i", 0.0456, 0.3018, 0.8548], ["H", "2i", 0.168, 1.0329, 0.5395], ["H", "2i", 0.161, 0.6819, 0.1962], ["H", "2i", 0.2038, 0.0441, 0.2218], ["H", "2i", 0.3031, 0.8092, 0.4704], ["H", "2i", 0.3108, 0.0883, 0.0299], ["H", "2i", 0.3418, 0.3902, 0.9448], ["H", "2i", 0.3576, 0.4334, 0.3807], ["H", "2i", 0.4004, 0.0982, 0.4788], ["H", "2i", 0.4091, 0.1678, 0.8943], ["H", "2i", 0.4584, 0.7563, 0.2765], ["H", "2i", 0.5069, 0.4694, 0.219], ["Eu", "2i", 0.0296, 0.7275, 0.62], ["C", "2i", 0.0431, 0.3249, 0.0702], ["C", "2i", 0.1169, 0.3336, 0.971], ["C", "2i", 0.1334, 0.7179, 0.9808], ["C", "2i", 0.2217, 0.7173, 0.123], ["C", "2i", 0.2846, 0.3841, 0.0222], ["C", "2i", 0.292, 0.4079, 0.2634], ["C", "2i", 0.3341, 0.0857, 0.2491], ["C", "2i", 0.3655, 0.7935, 0.9294], ["C", "2i", 0.375, 0.4255, 0.1715], ["C", "2i", 0.387, 0.758, 0.1677], ["C", "2i", 0.3922, 0.8316, 0.5795], ["C", "2i", 0.3949, 0.1123, 0.1418], ["C", "2i", 0.437, 0.8308, 0.8205], ["C", "2i", 0.4429, 0.1158, 0.3917], ["C", "2i", 0.4611, 0.7983, 0.071], ["O", "2i", 0.1213, 0.9257, 0.4882], ["Cl", "2i", 0.0044, 0.568, 0.3581], ["Cl", "2i", 0.0859, 1.0005, 0.7818], ["Cl", "2i", 0.2589, 0.2881, 0.5662]], "relaxed_in": "r²SCAN+rVV10", "starting_structure": "a measured one from the Crystallography Open Database"}, "ground_state": {"method": "r²SCAN+rVV10", "program": "our DFT code", "energy_above_hull_meV_per_atom": 204, "magnetic_order": "ferromagnetic", "kind_of_order_is_decided_in_this_method": false}, "notes_on_the_results": {"notes": ["The remaining notes are on the crystal's structure and ground state.", "Its Eu has a moment of about 6 μB, which marks it as trivalent, or nearly so. The real trivalent ion has no moment in its ground state, since its orbital moment, which is left out here, cancels its spin. r²SCAN+rVV10 also puts its one empty majority-spin 4f level at or just above the Fermi level, which closes any real gap or makes it far too narrow.", "The magnetic order is undecided, since the lowest states are too close to rank with confidence."]}, "run_times": {"this_property": ["Our DFT code, r²SCAN+rVV10 single point with density of states (72 atoms, 4×4×4 k-mesh, 294-point k-mesh for the density of states, spin-polarised): 12 min on 16 vCPUs (AMD EPYC)."]}}